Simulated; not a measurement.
{"formula": "Cs2PtI6", "space_group": "Fm-3m", "property": "electronic permittivity and Born charges", "method": {"name": "HSE06 perturbation theory, with the ions held, on the structure from r²SCAN+rVV10", "program": "dft", "known_error": "In our tests of HSE06 on 19 crystals without moments, the electronic permittivity was typically 2% from the measured one, and at worst 35% too low."}, "notes": ["The indices and the reflectance, at normal incidence, hold well below the gap and above the vibrations, and the polarisability is by Clausius and Mossotti's relation.", "Tensors have x along a and y in the plane of a and b, and a Born tensor is that of the atom at its site's listed position, with a row for each direction of the field.", "The structure's stability wasn't tested in HSE06.", "The values leave out spin–orbit coupling."], "caution": "Some of these results are doubtful; see the notes after them.", "values": {"electronic_permittivity": 4.78, "refractive_index": 2.19, "principal_refractive_indices": [2.186, 2.186, 2.186], "birefringence": 0.0, "reflectance_below_the_gap": 0.139, "electronic_polarisability_Å3_per_formula_unit": 48.4, "electronic_permittivity_tensor": [[4.78, 0, 0], [0, 4.78, 0], [0, 0, 4.78]], "born_charges_e": [{"site": "Cs", "mean": 1.35}, {"site": "Pt", "mean": 0.6}, {"site": "I", "mean": -0.55, "tensor": [[-1.58, 0, 0], [0, -0.04, 0], [0, 0, -0.04]]}]}, "structure": {"cell": {"a": 11.329}, "sites": [["Cs", "8c", 0.25, 0.25, 0.25], ["Pt", "4a", 0, 0, 0], ["I", "24e", 0.2378, 0, 0]], "relaxed_in": "r²SCAN+rVV10", "starting_structure": "a measured one from the Crystallography Open Database"}, "ground_state": {"method": "r²SCAN+rVV10", "program": "dft", "energy_above_hull_meV_per_atom": 0, "magnetic_order": "none"}, "notes_on_the_results": {"notes": ["Where the gap without exact exchange is narrow or closed, as it is here, HSE06's electronic permittivity can be far off.", "The remaining notes are on the crystal's structure and ground state.", "Learned potentials relaxed some other structures of this formula and put them higher, and DFT didn't calculate them, so one may still be lower.", "In our tests on compounds of Rh, Ir, Pd, Pt or Au with oxygen or a halogen, so narrow a gap in r²SCAN+rVV10 was typically 45 to 65% narrower than HSE06's, which may itself be too wide."]}, "run_times": {"this_property": ["HSE06 single point (9 atoms, 3×3×3 k-mesh): 15 s on 16 vCPUs (AMD EPYC).", "HSE06 DFPT permittivity and Born charges with their ground state (9 atoms, 3×3×3 k-mesh, 6×6×6 k-mesh for the field's response in a reduced basis, 2×2×2 k-mesh for the exact exchange in that response): 7.5 min on 32 vCPUs (AMD EPYC).", "Together these used 4.0 vCPU-hours."]}}